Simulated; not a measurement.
{"formula": "RaN", "space_group": "C2/m", "property": "refractive index and optical absorption", "method": {"name": "r²SCAN+rVV10 by independent particles, moved to HSE06's gap, without excitons, local fields, phonons or spin–orbit coupling", "program": "dft", "known_error": "We have no test on magnets, and in our tests on 54 other crystals with direct gaps over 1.2 eV, it missed the refractive index measured below the gap by 3% on average."}, "notes": ["In a magnet one shift for all transitions is crude, and those within an ion's own shell, which colour many such crystals, are missing. Local fields, which are strong in a molecule or a molecular ion, would lower the index most along its bonds, and can halve the birefringence.", "The onsets share the error of HSE06's gap. We have no test on such magnets, and in our tests on 44 magnetic insulators of 3d metals HSE06 missed the measured gap by 0.7 eV on average.", "The remaining notes are on the crystal's structure and ground state.", "Nearly all the compounds of Ra from which the hull is built are copies of like elements' compounds, so a missing competing phase is likelier than usual.", "r²SCAN+rVV10 can choose the wrong magnetic order, or give one to a crystal that really has none."], "caution": "The crystal's structure or ground state is in some doubt; see the notes after the results.", "structure": {"cell": {"a": 14.689, "b": 4.058, "c": 7.072, "beta": 91.83}, "sites": [["Ra", "4i", 0.141, 0, 0.4053], ["Ra", "4i", 0.3565, 0, 0.094], ["N", "4i", 0.0162, 0, 0.0814], ["N", "4i", 0.2632, 0, 0.7496]], "relaxed_in": "r²SCAN+rVV10", "starting_structure": "a guess, made by putting other elements into another crystal's structure, with its cell estimated from like compounds, by learned potentials and a fit to DFT's volumes"}, "values": {"refractive_index_at_long_wavelengths": 2.96, "electronic_permittivity": 8.75, "refractive_index_at_589_nm": 3.04, "refractive_index_at_589_nm_by_polarisation": {"nearly perpendicular to the ac plane": 2.67, "at 18° from c": 3.11, "at 20° from a": 3.39}, "birefringence_at_long_wavelengths": 0.324, "birefringence_at_589_nm": 0.723, "abbe_number": null, "onset_of_direct_absorption_at_1_per_μm_eV": 1.15, "onset_above_band_gap_eV": 0.29, "onset_of_direct_absorption_at_10_per_μm_eV": 1.47, "direct_absorption_at_589_nm_per_μm": 26, "efficiency_of_an_ideal_solar_cell_0.5_μm_thick_by_direct_absorption_percent": 22.4}, "ground_state": {"method": "r²SCAN+rVV10", "program": "dft", "energy_above_hull_meV_per_atom": 27, "magnetic_order": "antiferromagnetic"}, "notes_on_the_results": {"notes": ["Every transition is moved up by 0.34 eV, which makes the least direct gap 0.91 eV, as in HSE06. The band gap in HSE06 is 0.86 eV, and without phonons nothing is absorbed between the two.", "The transition across r²SCAN+rVV10's least direct gap is forbidden or nearly so: its Kane energy 2|p|²/m is under 0.01 eV. The first transition at that point whose mean Kane energy is 1 eV or more lies 0.89 eV higher.", "Some polarisation reaches 1 per μm at 1.14 eV, and at 1.24 eV all of them do, a spread of 0.10 eV. The first polarisation lies at 31° from b and the last at 41° from c, 86° apart.", "Up to 8 eV, the mean ε₂, smoothed by 0.1 eV, has a peak of 10 at 2.7 eV.", "Light of 589 nm lies above the direct gap, so the index there is the real part of a complex one, which we haven't tested and which can change fast with the wavelength. The mean index doesn't rise from 656 nm to 486, where it is 3.55 and 3.22, so it has no Abbe number.", "Sunlight (AM1.5G) offers 52.1 mA/cm² above the band gap of 0.86 eV, of which a film 500 nm thick on a mirror, with no reflection at its front, absorbs 42.6. With only the radiative loss of a perfect absorber with that gap, a film's efficiency would be 22.4%.", "The remaining notes are on the crystal's structure and ground state.", "Where a spin is spread over several atoms, as here, the gap in r²SCAN+rVV10 was typically about half of HSE06's in our tests."]}, "run_times": {"this_property": ["HSE06 single point with band energies (16 atoms, 12 k-points, bands at 7 k-points, spin-polarised): 42 s on 32 vCPUs (Intel Xeon).", "r²SCAN+rVV10 single point with independent-particle optics, 2 runs (16 atoms, 120 k-points, spin-polarised): 2.8 min (1 k-point for the optics, 65 empty bands) and 99 min (116 empty bands, k·p interpolation between the k-points) on 16 vCPUs (Intel Xeon).", "Together these used 28 vCPU-hours."]}}